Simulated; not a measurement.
{"formula": "C7H7MgNO6", "space_group": "C2/c", "property": "Seebeck coefficient against doping and temperature", "of": {"carriers": "holes"}, "method": {"name": "Boltzmann equation at a constant relaxation time, on HSE06's bands with spin–orbit coupling, as our own script fitted them to its levels and r²SCAN's", "program": "The DFT code and BoltzTraP2 26.3.1", "known_error": "In our only tests with gaps over 1 eV in r²SCAN, on three oxides and TiCoSb, whose gaps reach 2.2 eV, it fell short of all 14 measured coefficients, typically by a third."}, "notes": ["BoltzTraP2 interpolated the bands from 176 k-points that symmetry leaves distinct, and misses further points near the edges by about 5 meV.", "Each mass is that of one parabolic band with as many holes and the same conductivity or Seebeck coefficient.", "The values without an axis are for grains of all orientations side by side. In so low a symmetry the axes are the conductivity's principal ones, which are found anew at each doping and temperature.", "While one sign of carrier conducts, the coefficient depends on how the relaxation time changes with energy, and not on its length. The second set of values has scattering in proportion to the density of states, which in doped crystals missed measurements by more, nearly always falling short, and sometimes had the wrong sign.", "Doping only moves the Fermi level in the static crystal's bands, which is crude at 10²¹ per cm³. Phonon drag and polarons are left out, and whether the crystal can be so doped or so heated isn't calculated.", "The remaining notes are on the crystal's structure and ground state.", "The gap in r²SCAN+rVV10 is typically 20 to 30% too narrow, by our tests."], "caution": "Some of these results are doubtful; see the notes after them.", "values": {"net_doping_per_cm3": [1e+18, 1e+19, 1e+20, 1e+21], "seebeck_coefficient_microvolt_per_K": {"300 K": [715, 516, 319, 128], "600 K": [771, 573, 374, 176], "900 K": [802, 604, 405, 206]}, "seebeck_coefficient_with_scattering_by_density_of_states_microvolt_per_K": {"300 K": [664, 466, 272, 104], "600 K": [747, 549, 351, 157], "900 K": [783, 585, 386, 188]}, "seebeck_coefficient_by_axis_microvolt_per_K": {"best conducting": {"300 K": [694, 496, 299, 112], "600 K": [760, 562, 364, 169], "900 K": [798, 599, 401, 204]}, "second": {"300 K": [728, 529, 331, 136], "600 K": [776, 577, 378, 176], "900 K": [799, 601, 402, 201]}, "third": {"300 K": [742, 544, 345, 144], "600 K": [783, 585, 386, 185], "900 K": [813, 614, 416, 216]}}, "conductivity_over_relaxation_time_1e18_per_ohm_m_s": {"300 K": [0.0087, 0.087, 0.85, 6.9], "600 K": [0.0054, 0.054, 0.53, 4.7], "900 K": [0.0037, 0.037, 0.37, 3.4]}, "conductivity_over_relaxation_time_by_axis_1e18_per_ohm_m_s": {"best conducting": {"300 K": [0.013, 0.13, 1.2, 8.8], "600 K": [0.0068, 0.068, 0.67, 5.7], "900 K": [0.0046, 0.046, 0.45, 4.1]}, "second": {"300 K": [0.0078, 0.077, 0.76, 6.5], "600 K": [0.0051, 0.051, 0.51, 4.5], "900 K": [0.0036, 0.036, 0.35, 3.2]}, "third": {"300 K": [0.0058, 0.058, 0.58, 5.3], "600 K": [0.0041, 0.041, 0.41, 3.8], "900 K": [0.003, 0.03, 0.3, 2.8]}}, "fermi_level_below_the_valence_band_top_eV": {"300 K": [-0.16, -0.1, -0.04, 0.03], "600 K": [-0.38, -0.26, -0.14, -0.01], "900 K": [-0.61, -0.43, -0.25, -0.07]}, "conductivity_mass_in_electron_masses": {"300 K": [3.2, 3.2, 3.3, 4.1], "600 K": [5.2, 5.2, 5.3, 6.0], "900 K": [7.5, 7.6, 7.6, 8.4]}, "seebeck_mass_in_electron_masses": {"300 K": [5.5, 5.5, 5.5, 4.9], "600 K": [4.3, 4.3, 4.3, 3.9], "900 K": [3.6, 3.6, 3.6, 3.4]}, "highest_power_factor_over_relaxation_time_1e10_W_per_m_K2_s": {"300 K": 13, "600 K": 15, "900 K": 14}, "doping_at_that_power_factor_per_cm3": {"300 K": 5e+20, "600 K": 8e+20, "900 K": 1e+21}, "seebeck_coefficient_at_that_power_factor_microvolt_per_K": {"300 K": 187, "600 K": 192, "900 K": 206}, "gap_of_these_bands_eV": 4.9}, "structure": {"cell": {"a": 9.878, "b": 12.023, "c": 7.066, "beta": 107.09}, "sites": [["N", "4e", 0, 0.1515, 0.25], ["H", "4e", 0, 0.8289, 0.25], ["H", "8f", 0.0757, 0.3992, 0.6255], ["H", "8f", 0.1184, 0.2743, 0.61], ["H", "8f", 0.1974, 0.1419, 0.2089], ["Mg", "4e", 0, 0.3415, 0.25], ["C", "4e", 0, 0.9191, 0.25], ["C", "8f", 0.1111, 0.0937, 0.2314], ["C", "8f", 0.1183, 0.0219, 0.7381], ["C", "8f", 0.2487, 0.4211, 0.2673], ["O", "8f", 0.047, 0.3308, 0.5479], ["O", "8f", 0.139, 0.4788, 0.2522], ["O", "8f", 0.2459, 0.317, 0.2851]], "relaxed_in": "r²SCAN+rVV10", "starting_structure": "a measured one from the Crystallography Open Database"}, "ground_state": {"method": "r²SCAN+rVV10", "program": "dft", "energy_above_hull_meV_per_atom": 145, "magnetic_order": "none"}, "notes_on_the_results": {"notes": ["The bands are r²SCAN's, corrected by a fit to HSE06's own levels at 60 k-points. Near the edges the fit misses a point that is left out of it by about 29 meV, on average.", "The bands have a gap of 4.90 eV, against a gap of 3.81 eV in r²SCAN with spin–orbit coupling.", "Within 0.3 eV of their top, the valence bands have maxima at a point near k = (0.1, 0.98, −0.45) (2 valleys), at a point near k = (0.46, 0, −0.42) (2 valleys, 0.01 eV lower) and at a point near k = (0.19, 0.35, −0.53) (4 valleys, 0.18 eV lower). Here k is in the reciprocal axes of the conventional cell. Near the valence band's top the fit misses one of HSE06's own levels by 90 meV, so a valley there may be only the fit's, and the holes' masses and coefficients may be well off. Valleys with a barrier of under 15 meV between them count as one.", "The highest power factor is sought among the dopings of 10¹⁷ to 10²¹ per cm³ that give the coefficient the carriers' own sign, and leave the Fermi level within 0.5 eV of the gap. At 900 K it is still rising at one of those limits."]}, "run_times": {"this_property": ["r²SCAN single point (44 atoms, 24 k-points): 16 s on 4 vCPUs (AMD EPYC).", "r²SCAN single point (44 atoms, 96 k-points): 13 s on 16 vCPUs (AMD EPYC).", "r²SCAN single point with band energies, 3 runs (44 atoms, 24 k-points): from 12 s (bands at 27 k-points) to 15 s (bands at 68 k-points) on 16 vCPUs (AMD EPYC), summing to 41 s.", "r²SCAN+SOC single point with band energies, 5 runs (44 atoms, 24 k-points): from 16 s (bands at 6 k-points) to 54 s (bands at 63 k-points) on 16 vCPUs (AMD EPYC), summing to 3.1 min.", "Gaussian-process model of a hybrid's correction to the bands, 5 runs: 1 to 3 s each on 4 vCPUs (AMD EPYC), summing to 10 s.", "HSE06+SOC single point with band energies, 5 runs (44 atoms, 12 k-points, light settings): from 89 s (bands at 12 k-points) to 4.0 min (bands at 9 k-points) on 32 vCPUs, summing to 11 min.", "BoltzTraP2, band interpolation and Boltzmann transport (44 atoms, 20 bands, 176 irreducible k-points): 7 s on 4 vCPUs (AMD EPYC).", "BoltzTraP2, band interpolation and search for valleys (44 atoms, 20 bands, 176 irreducible k-points): 3 s on 4 vCPUs (AMD EPYC).", "Together these used 6.9 vCPU-hours."]}}